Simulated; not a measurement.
{"formula": "Sr2YAlS5", "space_group": "Cmc2_1", "property": "lattice thermal conductivity", "of": {"temperature_K": 600}, "method": {"name": "the phonons' Boltzmann equation with three-phonon, four-phonon and isotope scattering, and wave-like tunnelling between branches, on forces from r²SCAN", "program": "The DFT code, phono3py 4.13 and FourPhonon 1.3, with our own scripts for the force constants", "known_error": "In our test of r²SCAN near 300 K on 44 crystals that are bonded in three dimensions, it lay typically 13% above single crystals' measured values and 50% above polycrystals', and one in ten was off by a factor of 2."}, "notes": ["The crystal is taken as perfectly ordered, and any mixing of its elements on one kind of site, as in a solid solution, would usually lower the conductivity, and greatly if their masses differ widely.", "The conductivity is a mean over directions, for the perfect lattice as it is at 0 K, whether or not that survives to this temperature.", "The force constants were fitted to the forces in 78 randomly displaced supercells, with Born charges found by perturbation theory with r²SCAN.", "The strongest bonds set the cubic forces' share, which says little of a loosely held atom.", "The carriers' medians are weighted by the heat that each mode carries, and that of the free path needn't be the product of the other two. These medians follow whichever modes still carry the heat, so more scattering can raise them.", "The carriers' speed along a direction is only its part that way, and the figures that name no direction are of the mean.", "Branches are counted from the lowest at each wavevector.", "The phonons' mesh has 390 wavevectors, and a listed mode's share of the heat is that of all its equivalent wavevectors together. The modes nearest Γ also stand for the longer waves that the mesh misses, so their shares, and those of the lowest frequencies, depend on the mesh. The four-phonon rates are sampled at random, so the lifetime and share of a mode that is scattered mostly that way can be far off.", "Tunnelling between branches is in the conductivity, and is left out of the shares of the heat and of the medians.", "An element's sites are numbered in the order in which the structure lists them.", "Wavevectors q are in the reciprocal axes of the conventional cell.", "The remaining notes are on the crystal's structure and ground state.", "The gap in r²SCAN is typically 20 to 30% too narrow, by our tests."], "structure": {"cell": {"a": 3.943, "b": 17.657, "c": 12.423}, "sites": [["Sr", "4a", 0, 0.1146, 0], ["Sr", "4a", 0, 0.1262, 0.3548], ["Y", "4a", 0, 0.2066, 0.6523], ["Al", "4a", 0, 0.4437, 0.253], ["S", "4a", 0, 0.0427, 0.6549], ["S", "4a", 0, 0.2935, 0.0056], ["S", "4a", 0, 0.3196, 0.3066], ["S", "4a", 0, 0.3547, 0.6745], ["S", "4a", 0, 0.4975, 0.9086]], "relaxed_in": "r²SCAN", "starting_structure": "a calculated one from the Alexandria database"}, "values": {"conductivity_W_per_m_K": 1.2, "conductivity_by_axis_W_per_m_K": {"a": 2.1, "b": 0.73, "c": 0.88}, "isotopically_pure_conductivity_W_per_m_K": 1.3, "conductivity_in_100_nm_grains_W_per_m_K": 1.1, "conductivity_by_axis_within_one_100_nm_grain_W_per_m_K": {"a": 1.9, "b": 0.6, "c": 0.74}, "frequency_below_which_heat_is_carried_in_100_nm_grains_cm-1": {"50%": 62, "90%": 208}, "percent_of_heat_by_the_lowest_three_branches_in_100_nm_grains": 46, "lattice_thermal_diffusivity_mm2_per_s": 0.74, "isochoric_heat_capacity_MJ_per_m3_K": 1.68, "heat_carriers": {"median_free_path_nm": 7.9, "median_speed_km_per_s": 2.4, "median_lifetime_ps": 3.5, "percent_of_heat_capacity_that_carries_half_the_heat": 1.0}, "heat_carriers_along_the_best_direction": {"median_speed_km_per_s": 1.8, "median_lifetime_ps": 2.2, "percent_of_heat_capacity_that_carries_half_the_heat": 1.9}, "heat_carriers_along_the_worst_direction": {"median_speed_km_per_s": 2.2, "median_lifetime_ps": 7.7, "percent_of_heat_capacity_that_carries_half_the_heat": 0.12}, "frequency_below_which_heat_is_carried_cm-1": {"50%": 50, "90%": 174}, "percent_of_heat_by_frequency_cm-1": {"0 to 50": 50, "50 to 100": 24, "100 to 150": 13, "150 to 200": 4, "200 to 250": 2, "250 to 300": 1, "300 to 350": 2, "over 350": 4}, "percent_of_heat_by_branch": {"1": 17, "2": 18, "3": 19, "4": 5, "5": 4, "6": 2, "7 to 54": 36}, "modes_that_carry_the_most_heat": [{"branch": 3, "at": "q = (1/13, 0, 0)", "equivalent_wavevectors": 2, "frequency_cm-1": 38, "speed_km_per_s": 5.6, "lifetime_ps": 17, "percent_of_heat": 5.4}, {"branch": 2, "at": "q = (1/13, 1/3, 1/5)", "equivalent_wavevectors": 8, "frequency_cm-1": 31, "speed_km_per_s": 2.8, "lifetime_ps": 14, "percent_of_heat": 3.0}, {"branch": 2, "at": "q = (1/13, 0, 1/5)", "equivalent_wavevectors": 4, "frequency_cm-1": 24, "speed_km_per_s": 2.8, "lifetime_ps": 20, "percent_of_heat": 2.4}, {"branch": 3, "at": "q = (1/13, 1/3, 0)", "equivalent_wavevectors": 4, "frequency_cm-1": 47, "speed_km_per_s": 4.8, "lifetime_ps": 6.2, "percent_of_heat": 2.3}, {"branch": 3, "at": "q = (0, 0, 1/5)", "equivalent_wavevectors": 2, "frequency_cm-1": 23, "speed_km_per_s": 4.2, "lifetime_ps": 16, "percent_of_heat": 2.1}, {"branch": 3, "at": "q = (0, 1/3, 0)", "equivalent_wavevectors": 2, "frequency_cm-1": 26, "speed_km_per_s": 4.0, "lifetime_ps": 14, "percent_of_heat": 2.1}, {"branch": 3, "at": "q = (0, 1/3, 1/5)", "equivalent_wavevectors": 4, "frequency_cm-1": 37, "speed_km_per_s": 4.1, "lifetime_ps": 7.8, "percent_of_heat": 2.0}, {"branch": 1, "at": "q = (0, 0, 1/5)", "equivalent_wavevectors": 2, "frequency_cm-1": 14, "speed_km_per_s": 2.6, "lifetime_ps": 38, "percent_of_heat": 2.0}], "heat_capacity_weighted_anharmonic_linewidth_percent_of_frequency": 3.8, "cubic_forces_at_classical_thermal_displacements_percent_of_harmonic": 27, "four_phonon_percent_of_heat_carrying_phonons_scattering": 16, "tunnelling_percent_of_conductivity": 19}, "ground_state": {"method": "r²SCAN", "program": "dft", "energy_above_hull_meV_per_atom": 20, "magnetic_order": "none"}, "notes_on_the_results": {"notes": ["The conductivity would be 18% higher without four-phonon scattering, and 2% lower in the relaxation-time approximation.", "Our own correction for the longest sound waves, which phono3py's mesh samples poorly, gives 12% of the conductivity.", "The grains' walls are taken to scatter every phonon. The conductivity in grains includes 0.24 W/(m K) of tunnelling, which was calculated again with the walls' scattering added to the modes' widths. The values by axis within one grain include tunnelling.", "Tunnelling isn't calculated again for the mean values without four-phonon scattering and with one isotope of each element, but is held at 0.23 W/(m K).", "By the fitted force constants, the lowest optical mode at Γ is 54 cm⁻¹, with 39% of its kinetic energy on S (17% on S1), 32% on Sr (17% on Sr1 and 15% on Sr2) and 23% on Y; and the lowest mode of the waves that double the cell, at q = (0, 0, 1/2), is 34 cm⁻¹, moving the atoms mostly along b, with 42% of its kinetic energy on Sr (22% on Sr2 and 20% on Sr1), 32% on S and 20% on Y. Under 40 cm⁻¹ the fit can be off by tens of cm⁻¹, and can hide a weak instability. A mode can be low because its atoms are heavy, so these shares needn't show which atom is held most loosely.", "A separate calculation of its harmonic spectrum, by frozen waves, found no imaginary mode at its own wavevectors."]}, "run_times": {"this_property": ["Drawing of randomly displaced supercells: 1 s on 4 vCPUs (AMD EPYC).", "r²SCAN single point, 82 runs: from 9 s (72 atoms, 4 k-points) to 41 s (90 atoms, 12 k-points) on 16 vCPUs (AMD EPYC), summing to 23 min.", "r²SCAN DFPT permittivity and Born charges with their ground state (18 atoms, 40 k-points, further k-points of its own for the field's response): 31 s on 16 vCPUs (AMD EPYC).", "phono3py and FourPhonon, phonon Boltzmann transport with three-phonon scattering and randomly sampled four-phonon processes, after a fit of force constants to given forces (18 atoms, 390 three-phonon q-points): 3.7 min on 16 vCPUs (AMD EPYC).", "Together these used 7.4 vCPU-hours."]}}